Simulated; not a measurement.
{"formula": "SnGeO4", "space_group": "Cmmm", "property": "point defect", "of": {"defect": "N on O's site", "site": ["O", "4h", 0.2084, 0, 0.5]}, "method": {"name": "HSE06 supercell at one k-point, with the atoms held where r²SCAN left them after a search in PBEsol, and corrected for its size", "program": "VASP 6.6.1, with our DFT code for the band gap and the permittivities, and pydefect 0.10.1 for the correction", "known_error": "Only two deep acceptors' levels were checked, which were 0.06 and 0.13 eV deeper than measured."}, "notes": ["VASP then ran HSE06 on three of the defect's structures and on the perfect cell, with the atoms held. Those are the states that were stable in r²SCAN or might become so, and the hybrid hasn't tested any other charge. The valence-band top is the perfect cell's highest level, moved by r²SCAN's step from its k-point to the true top, and the gap of 3.0 eV is HSE06's by our DFT code. These values leave out spin–orbit coupling, which hardly changes the ground state's gap.", "Only the nearest neighbours are listed, so longer bonds may be left out.", "The remaining notes are on the crystal's structure and ground state.", "The gap of an oxide of Zn, Cd, In or tetravalent Sn in r²SCAN is often half the real one."], "caution": "Some of these results are doubtful; see the notes after them.", "structure": {"cell": {"a": 6.428, "b": 6.545, "c": 3.043}, "sites": [["Sn", "2a", 0, 0, 0], ["Ge", "2c", 0.5, 0, 0.5], ["O", "4h", 0.2084, 0, 0.5], ["O", "4i", 0, 0.3166, 0]], "relaxed_in": "r²SCAN", "starting_structure": "a calculated one from the Open Quantum Materials Database"}, "values": {"host_band_gap_eV": 2.97, "stable_charges": [0, -1], "further_charges_may_be_stable": true, "transition_levels": [{"charges": "0/-1", "above_valence_band_eV": 2.19, "below_conduction_band_eV": 0.78}]}, "ground_state": {"method": "r²SCAN", "program": "our DFT code", "energy_above_hull_meV_per_atom": 51, "magnetic_order": "none"}, "notes_on_the_results": {"notes": ["Charges from +1 to −1 were calculated, in a supercell of 78 atoms whose images lie 9.7 Å apart. There, at one mean-value k-point, away from Γ, VASP relaxed seven defect structures with PBEsol, and then, with r²SCAN, the best at each charge that the defect held. A relaxation stops, often at its first step in the second functional, once it is predicted to gain under 4 meV more in the first or 8 meV in the second, and that gain is counted. One that runs out of steps may have up to 50 meV left. The size correction (after Kumagai and Oba) uses a static permittivity of 11.7 to 13.8 by axis. Of two sites it is on the one that is lowest at a charge of −1, by 0.01 eV in PBEsol. Its other charges were started only there, and on another site its levels may differ.", "The study in r²SCAN has these doubts. At a charge of +1, but for the move of the valence-band top to HSE06's, holes are bound hardly more deeply than in the perfect crystal, if at all, and may lie on the host. So that charge isn't counted. Whether a charge more positive than 0 is stable isn't known, since that turns on an energy that this method can't give. The hybrid ran only on its structures, so a level beside a charge of +1 isn't settled here either.", "As the Fermi level rises through the gap, the defect's charge goes from 0 to −1. (0/−1) lies 2.19 eV above the valence-band top and 0.78 eV below the conduction-band bottom. No positive state was found to be stable in the gap.", "Counting from the valence-band top, the study from r²SCAN's energies, in the same gap, has (+1/0) at 0.18 eV; (0/−1) at 2.29 eV. Not all of that study's levels are settled.", "At a charge of −1, it has 1 Ge at 1.81 Å and 2 Sn at 1.98 Å, where O had 1 Ge at 1.87 Å and 2 Sn at 2.03 Å. At a charge of 0, with one unpaired electron and 80% of the atoms' spin on one N, it has 1 Ge at 1.90 Å and 2 Sn at 2.08 Å, where O had 1 Ge at 1.87 Å and 2 Sn at 2.03 Å.", "HSE06 often makes so wide a gap too narrow, by a few tenths of an eV or, in the widest, by over 2 eV, so levels may lie further from one edge or both than is given, and one just inside the true gap may be missed."]}, "run_times": {"this_property": ["Our DFT code, r²SCAN single point (6 atoms, 128 k-points): 4 s on 4 vCPUs (Intel Xeon 6975P-C).", "Our DFT code, HSE06 single point (6 atoms, 128 k-points): 8 s on 16 vCPUs (Intel Xeon).", "Our DFT code, r²SCAN single point with band energies (6 atoms, 432 k-points, bands at 4 k-points): 6 s on 4 vCPUs (Intel Xeon 6975P-C).", "Our DFT code, r²SCAN DFPT Γ-point phonons, permittivity and Born charges with their ground state (6 atoms, 216 k-points, further k-points of its own for the field's response): 48 s on 4 vCPUs (Intel Xeon 6975P-C).", "pydefect, finite-size charge corrections, 9 runs: 2 to 3 s each on 4 vCPUs, summing to 22 s.", "Its runs, timed or not, include those on the perfect crystal, and the semilocal search for the defect's structures."]}}